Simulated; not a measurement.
{"formula": "Ni2IrSe6", "space_group": "C2/m", "property": "magnetic ground state among collinear orders", "method": {"name": "r²SCAN+rVV10", "program": "dft", "known_error": "On metals of V to Ni other than oxides and halides in our tests, it told rightly whether a magnet has a net moment or is an antiferromagnet in 82 of 96, made strong magnets' net moments 14% too large on average, and gave moments to 13 of 22 that have no magnetic order. Its competing phases and elements may have used any of our builds. Put on one zero, their energies agreed within 0.13 meV per atom in nine of ten, but about one magnetic run in fifty ended in another state."}, "notes": ["The values leave out spin–orbit coupling."], "values": {"magnetic_order": "none", "kind_of_order_is_decided_in_this_method": true, "net_moment_μB_per_formula_unit": 0.0}, "structure": {"cell": {"a": 11.843, "b": 3.608, "c": 7.94, "beta": 96.64}, "sites": [["Ni", "4i", 0.3294, 0, 0.6659], ["Ir", "2a", 0, 0, 0], ["Se", "4i", 0.1429, 0, 0.52], ["Se", "4i", 0.197, 0, 0.1419], ["Se", "4i", 0.4765, 0, 0.2052]], "relaxed_in": "r²SCAN+rVV10", "starting_structure": "a calculated one from the Alexandria database"}, "ground_state": {"method": "r²SCAN+rVV10", "program": "dft", "energy_above_hull_meV_per_atom": 21}, "notes_on_the_results": {"notes": ["No lower state came from starting with parallel or opposed spins."]}}